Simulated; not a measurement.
{"step": "CC(C)O* → CCO* + C*", "face": "Mo(110)", "about": "Part of a network of reactions for the thermal atomic layer deposition of Mo on itself. The slab was cut from the crystal at rev-vdW-DF2's lattice (a = 3.149 Å), and is 6.7 Å thick, with its lowest 50% of atoms held. In rev-vdW-DF2's tests of this slab with Cl, CO and an adatom, a finer k-mesh than the energies' moved an energy of adsorption by up to 0.03 eV (1.5%), a wider cell (where the site was the same) by 0.02 eV (0.8%), and more held layers by 0.02 eV (0.9%), where the percentages are of those energies' mean size. ", "method": "Plane-wave PAW DFT in our DFT code. rev-vdW-DF2 made the structures and vibrations, from starts that learned potentials proposed, and r²SCAN+rVV10, optB88-vdW and RPBE are single points on those structures. optB88-vdW is close kin to rev-vdW-DF2, so their agreement shows little, and RPBE has no dispersion, so it binds large fragments too weakly. A star marks what is adsorbed. Each fragment is alone in its cell on a clean face, where a film that grows is crowded and rough. Energies are electronic, with no zero-point energy unless they say so. The slab is Mo64, with its lowest 32 atoms held, in a cell of 1.12 nm² by 22.5 Å, with a dipole correction. Its k-mesh is 2×2 shifted for structures and 3×3 for energies, which are extrapolated from a Gaussian smearing of 0.2 eV. Each energy had a search for lower electronic states. rev-vdW-DF2's also tested for a magnet, and the other methods have spin only where it found one. Wavenumbers are with the slab held still, so by the reduced mass the stretch of a bond to one of its atoms is too low, by up to about half where that atom is much the lighter. Reactants and products are each at their lowest found, and apart, from runs that aren't among those timed here. Atoms count as bonded within 1.22 times the sum of their covalent radii plus 0.1 Å, and hollows of different stacking aren't told apart.", "search": "The learned potential PET-MAD began 18 scans and 40 guesses with the bonds half made, and refined the lowest, which it also tried at 24 other places. Another learned potential climbed from 32 copies of the lowest tops. DFT tried 2 of the lowest paths, and a lower one may exist. Moves between sites and conformers are taken to be faster than the step. One calculator jumped between all these structures, which is the likely cause of any warning on its trajectory's energy.", "known_errors": ["Against 15 barriers of small molecules on Ru, Rh, Ir and NiAl, derived from measurements (three are those of functionals that match molecular beams, one of them RPBE), the mean absolute error was 0.41 eV (46% of the mean size) in rev-vdW-DF2, 0.50 (55%) in r²SCAN+rVV10, 0.35 (39%) in optB88-vdW and 0.16 (18%) in RPBE. On average rev-vdW-DF2 put the 7 from the gas 0.56 eV (77%) too low, the 5 splittings on the surface 0.29 eV (31%) too low and the 3 recombinations 0.28 eV (22%) too high. In rev-vdW-DF2, 29 differences between them of over 0.2 eV (0.87 on average) were 58% off, and 86% had the right sign. So rev-vdW-DF2 missed our pass mark (0.2 eV and 25%, with differences under 50% off and 85% right in sign). RPBE met it. Trends between faces are barely tested. No measured case had a halogen, a precursor or a large ligand, or was on Mo or a silicide.", "No measured case had B, Si, P, a bare cluster or a C–C scission, and the error in an energy of formation grows with each atom.", "A random 162 steps were searched again on PET-MAD alone, about three times as hard and from another seed. In rev-vdW-DF2 its top was over 0.1 eV lower (about 14% of a typical barrier) in 24, and that much higher in 11. Only 10 of the lower ones were converged saddles that lead to the products, and those were at most 0.5 eV lower.", "As a test of the program alone, VASP made r²SCAN+rVV10 single points on the same structures for 1099 steps of smaller fragments without spin. Its barriers differed from our DFT code's by a mean 0.004 eV (0.6% of their mean size), and by at most 0.03."], "outcome": "The top is a saddle that was converged on DFT's forces, with a negative curvature along its mode. DFT relaxations from its two sides gave the structures before and after it. Those could stop at 0.05 eV/Å, so either may be a shelf and no true minimum.", "top_above_the_reactants_eV": {"rev-vdW-DF2": 0.7, "r²SCAN+rVV10": 0.81, "optB88-vdW": 0.71, "RPBE": 0.42, "range": "0.39 eV, 59% of their mean size (0.11 eV without RPBE)"}, "reaction_energy_eV": {"rev-vdW-DF2": -0.7, "r²SCAN+rVV10": -0.75, "optB88-vdW": -0.67, "RPBE": -0.75, "range": "0.08 eV, 11% of their mean size (0.08 eV without RPBE)", "signs": "agree"}, "rates": {"about": "By transition-state theory, at kT/h over the highest in free energy of the top and the two sides, with no tunnelling, diffusion or count of equivalent paths. Where two fragments meet, a constant is per site, and is to be multiplied by both coverages. The adsorbate's atoms vibrate harmonically on a rigid slab, with imaginary modes and those under 50 cm⁻¹ raised to that, which understates the entropy of what is loosely bound.", "°C": [200, 300, 400], "forward": {"rev-vdW-DF2_zero_point_change_to_the_top_eV": -0.05, "rev-vdW-DF2_prefactor_over_the_top_at_300_°C_per_s": "7.0e+13", "log10_rate_constant_per_s": {"rev-vdW-DF2": [6.8, 8.1, 9.1], "r²SCAN+rVV10": [5.7, 7.2, 8.3], "optB88-vdW": [6.8, 8.1, 9.0], "RPBE": [9.8, 10.6, 11.2], "range": [4.1, 3.4, 2.9], "range_without_RPBE": [1.1, 0.9, 0.8]}}, "backward": {"rev-vdW-DF2_zero_point_change_to_the_top_eV": -0.02, "rev-vdW-DF2_prefactor_over_the_top_at_300_°C_per_s": "1.6e+13", "log10_rate_constant_per_s": {"rev-vdW-DF2": [-1.6, 1.0, 2.9], "r²SCAN+rVV10": [-3.2, -0.3, 1.7], "optB88-vdW": [-1.3, 1.3, 3.1], "RPBE": [0.8, 3.0, 4.5], "range": [4.0, 3.3, 2.8], "range_without_RPBE": [1.9, 1.6, 1.4]}}}, "in_rev-vdW-DF2": {"apart": {"CC(C)O*": "C to 3 Mo (×3); O to 2 Mo", "C*": "C to 5 Mo", "CCO*": "C to 3 Mo (×2); O to 1 Mo"}, "along_the_path": {"before": {"eV_against_the_top_on_the_structures_mesh": -0.24, "parting_C2–C3_Å": 1.51, "bonded": "C to 3 Mo (×2); C to 2 Mo"}, "top": {"eV_against_the_top_on_the_structures_mesh": 0.0, "parting_C2–C3_Å": 1.89, "bonded": "C to 4 Mo (×2); C to 2 Mo"}, "after": {"eV_against_the_top_on_the_structures_mesh": -1.15, "parting_C2–C3_Å": 3.75, "bonded": "C to 4 Mo; C to 5 Mo"}}, "at_the_top": {"bonds_to_the_slab_Å": {"C1–Mo(s)": [2.09, 2.12, 2.37, 2.49], "C2–Mo(s)": [2.57, 2.59], "C3–Mo(s)": [2.04, 2.05, 2.28, 2.34]}, "own_bonds_Å": {"C1–C2": 1.43, "C2–C3": 1.89, "C2–O4": 1.2}, "bader_charge_e": -2.03, "bader_charges_e": {"C1": -0.84, "C2": 0.92, "C3": -1.05, "O4": -1.06}, "work_function_eV": {"clean": 4.84, "with_it": 5.39}, "d_band_centre_of_the_bonded_atoms_when_clean_eV": -0.21, "largest_move_of_a_slab_atom_Å": 0.23, "wavenumbers_cm-1": "385i 69 155 244 308 370 468 525 564 622 990 1745", "structure_Å": "C1 0.00 0.00 1.23; C2 -0.35 1.01 2.19; C3 -0.73 2.47 1.05; O4 -0.43 1.20 3.37; Mo(s) -1.77 1.04 0.04; Mo(s) -0.86 -1.50 0.05; Mo(s) 1.01 1.42 0.03; Mo(s) 1.83 -1.25 0.10; Mo(s) -2.47 3.70 0.08; Mo(s) 0.21 4.01 0.07"}}, "run_times": ["a search for a fragment's poses with the learned potential PET-MAD (68 atoms): 274 s on 16 vCPUs (AMD EPYC).", "a search for a step's saddles with the learned potential PET-MAD (68 atoms): 642 s on 16 vCPUs (AMD EPYC).", "rev-vdW-DF2 search for a saddle and its ends in our DFT code, with the learned potential PET-MAD choosing the steps, 2 runs (68 atoms): 495 to 549 s each on 16 vCPUs (AMD EPYC).", "rev-vdW-DF2 relaxation of a slab in our DFT code (64 atoms): 29 s on 16 vCPUs (AMD EPYC).", "rev-vdW-DF2 single point on a slab in our DFT code, with a search for lower electronic states, 3 runs (64 to 68 atoms): 19 to 304 s each on 16 vCPUs (AMD EPYC).", "r²SCAN+rVV10 single point on a slab in our DFT code, with a search for lower electronic states, 2 runs (64 to 68 atoms): 123 to 188 s each on 16 vCPUs (AMD EPYC).", "optB88-vdW single point on a slab in our DFT code, with a search for lower electronic states, 2 runs (64 to 68 atoms): 37 to 74 s each on 16 vCPUs (AMD EPYC).", "RPBE single point on a slab in our DFT code, with a search for lower electronic states, 2 runs (64 to 68 atoms): 32 to 55 s each on 16 vCPUs (AMD EPYC).", "searches for saddles and their ends with a learned potential, and not DFT (68 atoms): 13 s on one shared H100.", "rev-vdW-DF2 force constants of an adsorbate by finite differences in our DFT code (68 atoms): 463 s on 16 vCPUs (AMD EPYC)."]}